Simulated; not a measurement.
{"formula": "Lu3Y13O24", "space_group": "P1", "property": "second-order optical susceptibility", "method": {"name": "r²SCAN perturbation theory to third order, for the electrons at low frequency with the ions held", "program": "The DFT code, with our own scripts for the figures over directions", "known_error": "In our tests on 17 crystals with gaps over 1.5 eV in r²SCAN, a main entry was typically 15% from the one measured with infrared light and at worst 3 times it, in NaNO₂, and small entries were far rougher."}, "notes": ["The response has local fields but no excitons, and keeps r²SCAN's own gap, which is about 4.4 eV on its k-mesh, though a mesh can miss the band edges.", "d is half of χ⁽²⁾, in Voigt's notation with x along a and y in the plane of a and b. Symmetry, and Kleinman's at low frequency, gives the entries that aren't listed, and all change sign in the inverted crystal.", "A powder's d is Kurtz and Perry's root mean square over orientations, which ignores phase matching. The largest d is a size, without its sign.", "Miller's ratio is the powder's d over the cube of the mean linear susceptibility.", "The remaining notes are on the crystal's structure and ground state.", "The gap in r²SCAN is typically 20 to 30% too narrow, by our tests."], "structure": {"cell": {"a": 9.138, "b": 9.146, "c": 9.151, "alpha": 109.48, "beta": 109.45, "gamma": 109.39}, "sites": [["Lu", "1a", 0, 0, 0], ["Lu", "1a", 0.2162, 0.7524, 0.9674], ["Lu", "1a", 0.4993, 0.0006, 0.4986], ["Y", "1a", 0.034, 0.7849, 0.2489], ["Y", "1a", 0.2487, 0.0323, 0.7827], ["Y", "1a", 0.2493, 0.5347, 0.2819], ["Y", "1a", 0.2829, 0.25, 0.5318], ["Y", "1a", 0.4667, 0.7191, 0.7503], ["Y", "1a", 0.4977, 0.5006, 1], ["Y", "1a", 0.5308, 0.2813, 0.2499], ["Y", "1a", 0.7158, 0.7511, 0.4684], ["Y", "1a", 0.7488, 0.9673, 0.2167], ["Y", "1a", 0.7504, 0.4681, 0.7186], ["Y", "1a", 0.782, 0.2488, 0.0321], ["Y", "1a", 0.9657, 0.217, 0.7507], ["Y", "1a", 0.9999, 0.5011, 0.5013], ["O", "1a", 0.0143, 0.4729, 0.7453], ["O", "1a", 0.0328, 0.0441, 0.2682], ["O", "1a", 0.043, 0.2684, 0.0329], ["O", "1a", 0.2273, 0.2705, 0.759], ["O", "1a", 0.2287, 0.4592, 0.4893], ["O", "1a", 0.2372, 0.7711, 0.7308], ["O", "1a", 0.2637, 0.9887, 0.5319], ["O", "1a", 0.2674, 0.0299, 0.0428], ["O", "1a", 0.2748, 0.7661, 0.2277], ["O", "1a", 0.457, 0.49, 0.2292], ["O", "1a", 0.4644, 0.7407, 0.0108], ["O", "1a", 0.4899, 0.2258, 0.4579], ["O", "1a", 0.5082, 0.7764, 0.5423], ["O", "1a", 0.5301, 0.2606, 0.9893], ["O", "1a", 0.5421, 0.5119, 0.7725], ["O", "1a", 0.724, 0.2352, 0.7681], ["O", "1a", 0.7319, 0.9669, 0.957], ["O", "1a", 0.7358, 0.0117, 0.4679], ["O", "1a", 0.7612, 0.23, 0.272], ["O", "1a", 0.7702, 0.5421, 0.5111], ["O", "1a", 0.7705, 0.7296, 0.2394], ["O", "1a", 0.9587, 0.733, 0.967], ["O", "1a", 0.966, 0.957, 0.732], ["O", "1a", 0.9886, 0.5326, 0.2598]], "relaxed_in": "r²SCAN", "starting_structure": "a guess, made by putting other elements into another crystal's structure, and relaxing or resizing it with learned potentials"}, "values": {"powder_d_pm_per_V": 0.06, "largest_d_with_pump_and_harmonic_polarised_alike_pm_per_V": 0.09, "light_polarised_for_that_d": "at θ = 87° from z and φ = 110° from x", "d_pm_per_V": {"d23": 0.07, "d22": -0.07, "d11": -0.06, "d12": 0.04, "d14": 0.02, "d31": -0.02, "d33": 0.01, "d13": 0.01, "d16": 0.0, "d32": 0.0}, "refractive_indices_for_light_polarised": {"at θ = 66° from z and φ = 62° from x": 1.942, "at θ = 38° from z and φ = −63° from x": 1.943, "at θ = 63° from z and φ = 165° from x": 1.944}, "miller_ratio_pm_per_V": 0.003}, "ground_state": {"method": "r²SCAN", "program": "dft", "energy_above_hull_meV_per_atom": 2, "magnetic_order": "none"}, "run_times": {"this_property": ["r²SCAN DFPT Raman tensors and χ⁽²⁾ with their ground state (40 atoms, 2×2×2 k-mesh, 3×3×3 k-mesh for the density and further k-points of its own for the field's response): 8.7 min on 16 vCPUs (Intel Xeon)."]}}